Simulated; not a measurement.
{"formula": "Na2AgZnF8", "space_group": "P-1", "property": "magnetic ground state among collinear orders", "method": {"name": "r²SCAN", "program": "dft", "known_error": "On insulators without a U in our tests, it told rightly whether a magnet has a net moment or is an antiferromagnet in 124 of 135, missed measured ordered moments by 0.4 μB on average, and gave an order to 9 of 22 that really have none. Its competing phases and elements may have used any of our builds. Put on one zero, their energies agreed within 0.13 meV per atom in nine of ten, but about one magnetic run in fifty ended in another state."}, "notes": ["The moments are spins alone, and a site's is that within a sphere whose radius is about 0.4 of its atom's shortest bond.", "A label such as F1 counts that element's sites, in the structure's order."], "caution": "Some of these results are doubtful; see the notes after them.", "values": {"magnetic_order": "antiferromagnetic", "kind_of_order_is_decided_in_this_method": true, "net_moment_μB_per_formula_unit": 0.0, "site_moments_μB": {"Zn": [0.3, -0.3], "F1": [0.17, -0.17], "F4": [0.16, -0.16]}, "list_of_orders": [{"order": "the ground state's order (spins opposed in none of the Zn–Zn pairs at 4.82 Å, all at 4.93 Å and none at 6.91 Å)", "energy_meV_per_magnetic_atom": -1.9}, {"order": "spins opposed in none of the Zn–Zn pairs at 4.82 Å, all at 4.93 Å and all at 6.91 Å", "energy_meV_per_magnetic_atom": -1.7}, {"order": "spins opposed in all of the Zn–Zn pairs at 4.82 Å, none at 4.93 Å and none at 6.91 Å", "energy_meV_per_magnetic_atom": -1.5}, {"order": "spins opposed in all of the Zn–Zn pairs at 4.82 Å, none at 4.93 Å and all at 6.91 Å", "energy_meV_per_magnetic_atom": -1.3}, {"order": "parallel spins", "energy_meV_per_magnetic_atom": 0}]}, "structure": {"cell": {"a": 4.817, "b": 4.929, "c": 6.906, "alpha": 84.5, "beta": 85.92, "gamma": 85.38}, "sites": [["Na", "2i", 0.4872, 0.5034, 0.7395], ["Ag", "1a", 0, 0, 0], ["Zn", "1b", 0, 0, 0.5], ["F", "2i", 0.1535, 0.2263, 0.2997], ["F", "2i", 0.1571, 0.1813, 0.7597], ["F", "2i", 0.3089, 0.7283, 0.9989], ["F", "2i", 0.3084, 0.7577, 0.4863]], "relaxed_in": "r²SCAN", "starting_structure": "a calculated one from the Alexandria database"}, "ground_state": {"method": "r²SCAN", "program": "dft", "energy_above_hull_meV_per_atom": 38}, "notes_on_the_results": {"notes": ["By their coarse meshes of k-points, the list's energies can be several meV off.", "Spins are parallel out to 4.82 Å, and opposed in all of the Zn–Zn pairs at 4.93 Å and in all at 6.61 Å. The spins form alternating (010) layers, 4.9 Å apart.", "This is the lowest state found from nine collinear starts. The list's distances and energies, per Zn, are from rougher runs with fewer k-points, on the structure relaxed from parallel spins. With the full k-points, and relaxed only where that promised a gain, this state lies 1.9 meV per Zn below parallel spins. Relaxing this order promised next to no gain, so its structure is the one to which the parallel start relaxed. The list leaves out further states, from +0.1 up.", "At its size, the gap in r²SCAN is typically 20 to 40% too narrow, by our tests, and can be under half the real one."]}}